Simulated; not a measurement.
{"formula": "C26H12N4S2", "space_group": "P-1", "property": "relaxed structure and formation energy", "method": {"name": "r²SCAN+rVV10", "program": "dft", "known_error": "On molecular and organic crystals with hydrogen in our tests, none with a Hubbard U, it put 14 formation energies 0.1 eV per atom below their measured enthalpies, and made volumes 5% too small, on average. Its competing phases and elements may have used any of our builds. Put on one zero, their energies agreed within 0.13 meV per atom in nine of ten, but about one magnetic run in fifty ended in another state."}, "notes": ["The hull is built from a list of measured and predicted phases of these elements, in the same method. Most of those were relaxed by a learned potential and then loosely by DFT, which in a few left the potential's cell as it was.", "The formation energy leaves out zero-point energy, which matters with so much hydrogen.", "The cohesive energy is relative to free atoms, and not to free molecules.", "An organic compound can lie far above the hull and still keep, since its bonds change only over high barriers.", "The groups are judged by their atoms' distances, and leave out bonds to metals.", "A label such as C1 counts that element's sites, in the structure's order.", "The formation energy is relative to graphite, H₂ molecules, N₂ molecules and orthorhombic S₈.", "Our list of phases has no other structure of this formula, so none was compared."], "caution": "Some of these results are doubtful; see the notes after them.", "values": {"formation_energy_eV_per_atom": 0.168, "energy_above_hull_meV_per_atom": 312, "cohesive_energy_eV_per_atom": 5.6, "band_gap_eV": 0.59, "gap_is_direct": false, "least_direct_gap_eV": 0.6, "density_g_per_cm3": 1.55, "volume_Å3_per_atom": 10.79, "magnetic_order": "none", "covalent_groups_of_non_metals_per_formula_unit": {"C12H4N4": 1, "C14H8S2": 1}, "dimensions_of_bonding": 0, "is_polar": false, "nearest_neighbours_Å": {"C–H": 1.08, "C–N": 1.16, "C–C": 1.36, "C–S": 1.73}, "neighbours": {"C1, C2, C7, C8, C9 and C10": "1 H at 1.08 Å and 2 C at 1.36 to 1.43 Å (C–C–C 118 to 122°)", "C3, C4 and C11": "3 C at 1.39 to 1.43 Å", "C5 and C6": "1 N at 1.16 Å and 1 C at 1.41 Å (N–C–C 178 to 179°)", "C12 and C13": "2 C at 1.39 to 1.42 Å (114 to 121° apart) and 1 S at 1.73 to 1.74 Å", "H1, H2, H3, H4, H5 and H6": "1 C at 1.08 Å", "N1 and N2": "1 C at 1.16 Å", "S": "2 C at 1.73 and 1.74 Å (91° apart)"}, "lowest_mixture_of_other_formulas": [{"formula": "C", "share_of_atoms": 0.576}, {"formula": "(NH4)2S", "space_group": "Fm-3m", "share_of_atoms": 0.292, "formation_energy_eV_per_atom": -0.377, "structure_is_from": "OQMD"}, {"formula": "C3H6N6", "space_group": "P2_1/c", "share_of_atoms": 0.076, "formation_energy_eV_per_atom": -0.23}, {"formula": "(NH4)2S5", "space_group": "P2_1/c", "share_of_atoms": 0.057, "formation_energy_eV_per_atom": -0.3, "structure_is_from": "the Materials Project"}], "energy_above_that_mixture_meV_per_atom": 312}, "measured": ["Measured at 279 K: a = 7.193 Å, b = 8.004 Å, c = 9.018 Å, α = 81.18°, β = 89.31° and γ = 87.72° (Sato et al., The Journal of Physical Chemistry C, 2017; COD 1545588). The relaxed volume is 7.3% smaller. In the measured cell, the relaxed fractional coordinates put every atom but H within 0.26 Å of its measured place, and every H within 0.45 Å. A measured place of H is often rough, above all where it was found with X-rays, which hardly see H and put it too near the atom that it is bonded to. One C atom's nearest N in the measured crystal lies at 1.13 Å, and in the relaxed one those two lie 1.16 Å apart. Either the calculation or the measurement may be at fault, since published coordinates are often much less sure than the cell.", "Measured: volume 11.65 Å³/atom (279 K, diffraction)."], "structure": {"cell": {"a": 6.933, "b": 7.709, "c": 9.007, "alpha": 80.96, "beta": 89.17, "gamma": 87.55}, "sites": [["C", "2i", 0.0085, 0.4435, 0.3583], ["C", "2i", 0.0448, 0.6707, 0.5193], ["C", "2i", 0.056, 0.619, 0.3733], ["C", "2i", 0.1131, 0.7369, 0.2484], ["C", "2i", 0.1335, 0.6903, 0.103], ["C", "2i", 0.1557, 0.9121, 0.2595], ["C", "2i", 0.3046, 0.0285, 0.7457], ["C", "2i", 0.3133, 0.1021, 0.8783], ["C", "2i", 0.3529, 0.1247, 0.6088], ["C", "2i", 0.3706, 0.2725, 0.8769], ["C", "2i", 0.4146, 0.2965, 0.6039], ["C", "2i", 0.4219, 0.3695, 0.7394], ["C", "2i", 0.4742, 0.4205, 0.4804], ["H", "2i", 0.0148, 0.4028, 0.2485], ["H", "2i", 0.0792, 0.8036, 0.5315], ["H", "2i", 0.2577, 0.8952, 0.7528], ["H", "2i", 0.2744, 0.0248, 0.9844], ["H", "2i", 0.3434, 0.0709, 0.5051], ["H", "2i", 0.3739, 0.3283, 0.9799], ["N", "2i", 0.1551, 0.6562, 0.9829], ["N", "2i", 0.1898, 0.0566, 0.2662], ["S", "2i", 0.5005, 0.5841, 0.7106]], "relaxed_in": "r²SCAN+rVV10", "before_relaxation": {"source": "a measured one from the Crystallography Open Database", "space_group": "P-1", "cell": {"a": 7.193, "b": 8.004, "c": 9.018, "alpha": 81.18, "beta": 89.31, "gamma": 87.72}, "sites": [["C", "2i", 0.0107, 0.4496, 0.3574], ["C", "2i", 0.0388, 0.6637, 0.5252], ["C", "2i", 0.0549, 0.62, 0.3746], ["C", "2i", 0.1094, 0.7356, 0.2542], ["C", "2i", 0.1279, 0.6955, 0.1065], ["C", "2i", 0.1475, 0.9061, 0.2702], ["C", "2i", 0.3212, 0.0514, 0.7574], ["C", "2i", 0.3241, 0.1266, 0.8868], ["C", "2i", 0.3658, 0.1387, 0.62], ["C", "2i", 0.3775, 0.2899, 0.8789], ["C", "2i", 0.4193, 0.3042, 0.6109], ["C", "2i", 0.4235, 0.3798, 0.7404], ["C", "2i", 0.4768, 0.4238, 0.4837], ["H", "2i", 0.0168, 0.4179, 0.2624], ["H", "2i", 0.0635, 0.773, 0.5403], ["H", "2i", 0.2882, 0.9393, 0.7646], ["H", "2i", 0.2897, 0.0657, 0.9786], ["H", "2i", 0.3603, 0.0878, 0.5342], ["H", "2i", 0.3829, 0.3398, 0.9652], ["N", "2i", 0.1461, 0.6651, 0.9884], ["N", "2i", 0.1756, 0.0437, 0.2809], ["S", "2i", 0.4984, 0.5899, 0.7067]]}}, "notes_on_the_results": {"notes": ["DFT reaches this structure both by itself and after a learned potential has taken the relaxation's first steps. No distortion of lower symmetry was looked for, except any that an order of spins or orbitals brings, so the crystal may be unstable against one.", "With a gap as narrow as this crystal's, r²SCAN+rVV10 can put the wrong valley lowest, as it does in Ge.", "Its volume ends 7% smaller than in the measured structure from which it began. The calculation leaves out thermal and zero-point expansion.", "The strongest bonds, judged by their lengths, form separate C₁₄H₈S₂ and C₁₂H₄N₄ groups, and the shortest contact between those is H–H at 2.40 Å. That joins two of one kind of part, and not parts of different kinds. Between atoms other than H it is C–C at 3.20 Å.", "No moments survive from a start with parallel spins.", "The band gap is indirect, from Γ to the zone-boundary point k = (0, 0.5, 0.5). The least direct gap lies at Γ. Here k is in the reciprocal axes of the conventional cell.", "In our tests on crystals of molecules, so narrow a gap in r²SCAN+rVV10 was typically 25 to 40% narrower than HSE06's, which may itself be too narrow."]}, "run_times": {"relaxation_and_ground_state": ["The learned potential PET-MAD, first guess at the structure, which DFT may not use (44 atoms): 32 s on 4 vCPUs (AMD EPYC).", "r²SCAN+rVV10 single point, 2 runs (44 atoms, spin-polarised): 12 s (3×3×3 k-mesh) and 12 s (24 k-points) on 16 vCPUs (AMD EPYC).", "r²SCAN+rVV10 relaxation, 5 runs (44 atoms): from 16 s (24 k-points, 9 steps) to 56 s (48 k-points, 2 steps) on 16 vCPUs, summing to 2.4 min.", "r²SCAN+rVV10 single point with band energies, 2 runs (44 atoms, 54 k-points): 12 s (bands at 37 k-points) and 19 s (bands at 155 k-points) on 16 vCPUs (AMD EPYC).", "Together these used 56 vCPU-minutes."]}}